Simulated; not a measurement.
{"formula": "UCuPO", "space_group": "P4/nmm", "property": "effective masses", "method": {"name": "r²SCAN without spin–orbit coupling or phonons, as the bare bands' conductivity masses, averaged over each edge's carriers at 300 K", "program": "The DFT code and BoltzTraP2 26.3.1", "known_error": "We have no test on magnets or on f bands, whose masses depend strongly on the functional."}, "notes": ["A carrier's mass is the harmonic mean over directions.", "The distance to the next band is the least at one k-point, among the states within 0.1 eV of the edge.", "The moments are held in their order, which a real crystal may have lost at 300 K. Another order, even of nearly the same energy, can halve or double a heavy mass.", "Values are capped at 50 mₑ. A heavier mass is only rough, and the interpolation's noise can make it far too light.", "In reality an actinide's 5f bands are much changed by spin–orbit coupling and by correlation, which are left out, so the figures for any edge that is made of them are only a rough guide.", "The remaining notes are on the crystal's structure and ground state.", "A partly filled 5f shell has several states in r²SCAN, and a calculation can end in one that is up to 0.1 eV per atom above the lowest, with another gap and another ranking of the magnetic orders.", "The ground state's moments on uranium are the spins alone, without the orbital moments that spin–orbit coupling brings. The real moments on uranium, and their order, may be quite different, or they may vanish.", "r²SCAN puts the filled 5f levels of uranium too high and the empty ones too low, so the real gap may be much wider than r²SCAN's.", "With spin–orbit coupling a gap in r²SCAN is usually too narrow, so it needn't be nearer the real one than the gap without.", "r²SCAN can choose the wrong magnetic order, or give one to a crystal that really has none."], "caution": "Some of these results are doubtful; see the notes after them.", "structure": {"origin_choice": 2, "cell": {"a": 3.787, "c": 8.282}, "sites": [["U", "2c", 0.25, 0.25, 0.3355], ["Cu", "2a", 0.75, 0.25, 0], ["P", "2c", 0.25, 0.25, 0.8282], ["O", "2b", 0.75, 0.25, 0.5]], "relaxed_in": "r²SCAN", "starting_structure": "a measured one from the Crystallography Open Database"}, "values": {"electron_mass_mₑ": 1.4, "electron_masses_by_direction_mₑ": {"in the ab plane": 1.1, "along c": 2.7}, "electron_density_of_states_mass_mₑ": 2.7, "effective_density_of_conduction_states_at_300_K_per_cm3": 1.1e+20, "conduction_bottom_at": "Γ", "distance_to_the_next_conduction_band_of_its_spin_eV": 0.0, "hole_mass_mₑ": 1.9, "hole_masses_by_direction_mₑ": {"in the ab plane": 1.2, "along c": "over 50"}, "hole_density_of_states_mass_mₑ": 3.3, "effective_density_of_valence_states_at_300_K_per_cm3": 1.5e+20, "valence_top_at": "Γ", "distance_to_the_next_valence_band_of_its_spin_eV": 0.17}, "ground_state": {"method": "r²SCAN", "program": "dft", "energy_above_hull_meV_per_atom": 0, "magnetic_order": "antiferromagnetic"}, "notes_on_the_results": {"notes": ["Spin–orbit coupling, which is left out, takes much of r²SCAN's gap, so the real masses may be far from these, and even several times lighter.", "Holes, whose edge lies at Γ: 1.24 mₑ in the ab plane and 2300 along c, with a harmonic mean of 1.86. Their density-of-states mass, with all bands and valleys, is 3.34 mₑ. At the edge's own wavevector, the next band of its spin lies 0.17 eV lower. Among the states within 0.1 eV of the edge, that vertical distance is no smaller.", "HSE06 leaves no gap, so the real crystal may be a semimetal without these band edges."]}, "run_times": {"this_property": ["r²SCAN single point with band energies, 2 runs (8 atoms, 294 k-points, spin-polarised): 78 s (bands at 56 k-points) and 82 s (bands at 1 k-point) on 4 vCPUs (AMD EPYC).", "r²SCAN single point with band energies, 5 runs (8 atoms, 294 k-points, spin-polarised): from 24 s (bands at 247 k-points) to 41 s (bands at 320 k-points) on 16 vCPUs (AMD EPYC), summing to 2.8 min.", "BoltzTraP2, band interpolation and Boltzmann transport (8 atoms, 14 bands, 554 irreducible k-points): 31 s on 4 vCPUs (Intel Xeon).", "Together these used 57 vCPU-minutes."]}}